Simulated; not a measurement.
{"molecule": "WCl5", "what": "How tungsten pentachloride ionises, takes up an electron and breaks into ions, in the gas", "formula": "Cl5W", "about": "Each species is calculated as one molecule in vacuum, in its lowest form found. Molecules are chosen to fill series, and some have never been made.", "series": ["The ions of MCl5, in the gas", "The ions of WCl4X, in the gas", "The ions of WX5, in the gas", "The ions of WH₅₋ₙClₙ, in the gas", "The ions of WF₅₋ₙClₙ, in the gas", "The ions of WClₙ, in the gas", "The ions of WCl₅₋ₙBrₙ, in the gas", "Ions by the loss of Cl from MCl5, in the gas", "Ions by the loss of Cl from WCl4X, in the gas", "Ions by the loss of X from WCl4X, in the gas", "Ions by the loss of X from WX5, in the gas", "Ions by the loss of Cl from WH₅₋ₙClₙ, in the gas", "Ions by the loss of Cl from WF₅₋ₙClₙ, in the gas", "Ions by the loss of Cl from WClₙ, in the gas", "Ions by the loss of Cl from WCl₅₋ₙBrₙ, in the gas"], "method": {"program": "PySCF 2.15.1, with density fitting. Our own code converges most of its orbitals, by direct minimisation, moves the atoms, and does some of its sums in a faster order.", "structures": "Relaxed in ωB97X-D3(BJ) and def2-TZVP (def2-SVP on C and H past 12 atoms), with core potentials beyond Kr, and with diffuse s and p functions for an anion. Differences of its forces gave the harmonic vibrations. Hirshfeld's charges and spins rest on spherical, spin-restricted Hartree–Fock atoms in their ground configurations, with fractional fillings.", "search": "A neutral's shapes, conformers and spins were searched with the learned potential OrbMol-v2, and then with DFT. Each ion was relaxed in its likely spins, first in def2-SVP, from the neutral's structure, from forms that the potential proposed and, with up to 8 atoms, from stretched and bent ones. It's the lowest form that any start reached, even if its bonds changed. Other isomers weren't searched for, and may lie lower.", "energies": "Differences of single points on those structures, with all electrons and scalar relativity (X2C), in x2c-TZVPPall with diffuse s, p and d functions (on H, x2c-TZVPall with a diffuse s). Each electronic state is the lowest found in ωB97X-D3(BJ), and the other methods start from it. Open shells are unrestricted, and so is a singlet where that was found to lower it. The main method is ωB97M-V, whose VV10 term is added after convergence, and B2GP-PLYP is a double hybrid. Each species has the spin that is lowest in ωB97M-V, unless all three other functionals put another lower. PBE0, and r²SCAN more so, tend to spread a hole or an extra electron too widely, which makes such ions too stable. An anion counts only if it holds its electron, in ωB97M-V and at its own structure, since the energy of one that doesn't depends on the basis.", "CCSD(T)": "On BHandHLYP's determinant of the same state, in x2c-QZVPPall with diffuse s to f functions (on H, x2c-TZVPPall with diffuse s and p). The empty orbitals are cut to the natural ones with fillings over about 10⁻⁴, and MP2 adds the rest. The valence is correlated, with the outer core of groups 1 to 12 and the filled d shell of groups 13 and 14. It isn't extrapolated to a complete basis.", "shared_terms": "Every method's value includes the same spin–orbit shift, from two-component X2C with Boettger's screening, in a split-valence basis, with 30% exact and 70% non-collinear Slater exchange, whose spin part is scaled where a transition metal's spin would otherwise change. In tests that scaling itself lowered a state by up to 0.14 eV (2% of an ionisation energy), and which states had it isn't recorded. The shift can also miss much of a degenerate level's lowering, which matters most in small radicals of heavy metals. Adiabatic values and thresholds are for 0 K, with the same unscaled zero-point energies. Vertical ones have none. An affinity is positive where the anion lies below the neutral.", "neutrals_whose_search_was_refined_in_PBE0-D3(BJ)_in_dft": ["WCl5", "WCl4"]}, "checks_against_measurements": ["On 24 measured vertical ionisation energies of transition metals' compounds (d⁰ and d¹⁰ halides and oxides, metallocenes and two carbonyls), ωB97M-V is off by a mean of 0.22 eV (2.3%), which passes the limit of 5% that was set beforehand, as do its trends. It had no case like this one, so this counts as unchecked.", "On 23 measured adiabatic ionisation energies of transition metals' compounds (small oxides, carbonyls, Cp compounds and three monofluorides), ωB97M-V is off by a mean of 0.22 eV (2.9%), which passes the limit of 5% that was set beforehand, as do its trends. It had no case like this one, so this counts as unchecked.", "On 36 measured adiabatic electron affinities of transition metals' compounds (mostly oxides and carbonyls, with only two halides), ωB97M-V is off by a mean of 0.20 eV (9.8%), which passes the limit of 12% that was set beforehand, as do its trends. It had no case like this one, so this counts as unchecked.", "On 14 measured vertical detachment energies (two thirds of them of metal halides' closed-shell anions), ωB97M-V is off by a mean of 0.13 eV (2.7%), but that is too few to judge. It gave no value for 1 more. Its mean signed error is -2.0%, and its largest is 0.22 eV. Its differences between related molecules are 17% off, and 5 of the 5 that are clearly not zero have the right sign. The other methods' mean errors are PBE0-D3(BJ) 11.1% on 14, r²SCAN-D4 15.0% on 14, B2GP-PLYP-D3(BJ) 5.4% on 14, CCSD(T) 1.2% on 14.", "On 16 measured thresholds of dissociative ionisation (of halomethanes, three hydrides and three carbonyls), ωB97M-V is off by a mean of 0.25 eV (2.1%), which passes the limit of 3% that was set beforehand, as do its trends. It had no case like this one, so this counts as unchecked.", "Vertical affinities and the other thresholds have no check of their own."], "check_of_the_search": "120 of these molecules, of up to 25 atoms, were drawn at random and calculated again from other starts, with twice the search. Of 63 main-group ones, 59 kept their ionisation energies and adiabatic affinity within 0.05 eV (about 0.5% of an ionisation energy), and in 1 a value changed by over 0.2 eV or only one search found the ion. Of 57 with a transition metal, 54 kept their ionisation energies and adiabatic affinity within 0.05 eV (about 0.5% of an ionisation energy), and in none a value changed by over 0.2 eV or only one search found the ion.", "check_in_a_second_code": "Psi4 1.11 repeated ωB97M-V's single points for 56 small molecules drawn at random, from its own first guess and with no search for the electronic state. Of 99 adiabatic ionisation energies and affinities, 88 agree within 0.02 eV (about 0.2% of an ionisation energy, or 1% of an affinity), and 9 differ by over 0.1 eV. In 8 of those Psi4's total energies are the higher, as they would be if it stopped in a higher state. The median difference is 0.3 meV. ", "doubts": ["Some of these results are doubtful; see the notes after them."], "ionisation": {"vertical_ionisation_energy": {"eV": {"ωB97M-V": 8.97, "PBE0-D3(BJ)": 8.68, "r²SCAN-D4": 8.4, "B2GP-PLYP-D3(BJ)": 8.47, "CCSD(T)": 8.68}, "agreement": "They agree on its sign, and span 0.57 eV (6% of ωB97M-V's).", "of_which_eV": {"spin–orbit": 0.13}}, "adiabatic_ionisation_energy": {"eV": {"ωB97M-V": 8.82, "PBE0-D3(BJ)": 8.55, "r²SCAN-D4": 8.33, "B2GP-PLYP-D3(BJ)": 8.41, "CCSD(T)": 8.62}, "agreement": "They agree on its sign, and span 0.49 eV (6% of ωB97M-V's).", "of_which_eV": {"zero-point": 0.02, "spin–orbit": 0.11}}, "the_ion's_relaxation_from_the_neutral's_structure_in_ωB97M-V_eV": -0.16, "the_orbital_that_is_emptied_in_ωB97M-V": {"percent_on": {"W 5d": 62, "Cl 3p": 35}, "rms_radius_Å": 1.8, "without_that_electron_it_is_a": "singlet"}}, "attachment": {"vertical_electron_affinity": {"eV": {"ωB97M-V": 3.3, "PBE0-D3(BJ)": 3.08, "r²SCAN-D4": 2.87, "B2GP-PLYP-D3(BJ)": 3.02, "CCSD(T)": 3.17}, "agreement": "They agree on its sign, and span 0.43 eV (13% of ωB97M-V's).", "of_which_eV": {"spin–orbit": -0.05}}, "adiabatic_electron_affinity": {"eV": {"ωB97M-V": 3.58, "PBE0-D3(BJ)": 3.3, "r²SCAN-D4": 3.12, "B2GP-PLYP-D3(BJ)": 3.27, "CCSD(T)": 3.46}, "agreement": "They agree on its sign, and span 0.46 eV (13% of ωB97M-V's).", "of_which_eV": {"zero-point": 0.02, "spin–orbit": -0.06}}, "anion's_vertical_detachment_energy": {"eV": {"ωB97M-V": 3.8, "PBE0-D3(BJ)": 3.54, "r²SCAN-D4": 3.3, "B2GP-PLYP-D3(BJ)": 3.46, "CCSD(T)": 3.63}, "agreement": "They agree on its sign, and span 0.50 eV (13% of ωB97M-V's).", "of_which_eV": {"spin–orbit": -0.07}}, "the_ion's_relaxation_from_the_neutral's_structure_in_ωB97M-V_eV": -0.27, "the_extra_electron's_orbital_in_the_relaxed_anion_in_ωB97M-V": {"percent_on": {"W 5d": 67, "Cl 3p": 30}, "rms_radius_Å": 1.7, "without_that_electron_it_is_a": "doublet"}}, "breaking": {"a_threshold_is": "The least energy that an electron has to bring, for two parts at rest in their lowest forms. An ion can appear later than that, since no barrier or rate of breaking is calculated, and attachment happens only at the molecule's resonances, which aren't calculated either. A negative threshold means that the step gives out energy. To break a bond into neutrals or an ion pair, an electron usually has to excite the molecule first, which can take several eV more than the energy given. Only the breaks that are listed were calculated, and another, such as one within a ligand or the loss of H2 or HX, may need less.", "breaks": [{"parts": [{"species": "WCl4", "name": "tungsten tetrachloride", "spins": {"WCl4": "triplet", "WCl4⁺": "doublet", "WCl4⁻": "quartet"}, "in_ωB97M-V_eV": {"adiabatic ionisation energy": 8.25, "adiabatic electron affinity": 2.3}}, {"species": "Cl", "name": "chlorine atom", "spins": {"Cl": "doublet", "Cl⁺": "triplet", "Cl⁻": "singlet"}, "in_ωB97M-V_eV": {"adiabatic ionisation energy": 12.99, "adiabatic electron affinity": 3.59}}], "thresholds": [{"bond dissociation energy at 0 K": "WCl5 → WCl4 + Cl", "eV": {"ωB97M-V": 2.65, "PBE0-D3(BJ)": 2.78, "r²SCAN-D4": 2.92, "B2GP-PLYP-D3(BJ)": 2.87, "CCSD(T)": 2.73}, "agreement": "They agree on its sign, and span 0.27 eV (10% of ωB97M-V's).", "of_which_eV": {"zero-point": -0.05, "spin–orbit": 0.02}}, {"dissociative ionisation": "e⁻ + WCl5 → WCl4⁺ + Cl + 2 e⁻", "eV": {"ωB97M-V": 10.9, "PBE0-D3(BJ)": 10.88, "r²SCAN-D4": 10.88, "B2GP-PLYP-D3(BJ)": 10.85, "CCSD(T)": 10.86}, "agreement": "They agree on its sign, and span 0.05 eV (0% of ωB97M-V's).", "of_which_eV": {"zero-point": -0.03, "spin–orbit": 0.03}, "dissociation_energy_of_WCl5⁺_into_these_in_ωB97M-V_eV": 2.08}, {"dissociative ionisation": "e⁻ + WCl5 → WCl4 + Cl⁺ + 2 e⁻", "eV": {"ωB97M-V": 15.63, "PBE0-D3(BJ)": 15.76, "r²SCAN-D4": 15.95, "B2GP-PLYP-D3(BJ)": 15.76, "CCSD(T)": 15.63}, "agreement": "They agree on its sign, and span 0.32 eV (2% of ωB97M-V's).", "of_which_eV": {"zero-point": -0.05, "spin–orbit": 0.04}, "dissociation_energy_of_WCl5⁺_into_these_in_ωB97M-V_eV": 6.81}, {"dissociative attachment": "e⁻ + WCl5 → WCl4⁻ + Cl", "eV": {"ωB97M-V": 0.35, "PBE0-D3(BJ)": 0.66, "r²SCAN-D4": 0.96, "B2GP-PLYP-D3(BJ)": 0.78, "CCSD(T)": 0.47}, "agreement": "They agree on its sign, and span 0.61 eV (174% of ωB97M-V's).", "of_which_eV": {"zero-point": -0.07, "spin–orbit": 0.02}, "dissociation_energy_of_WCl5⁻_into_these_in_ωB97M-V_eV": 3.92}, {"dissociative attachment": "e⁻ + WCl5 → WCl4 + Cl⁻", "eV": {"ωB97M-V": -0.94, "PBE0-D3(BJ)": -0.74, "r²SCAN-D4": -0.65, "B2GP-PLYP-D3(BJ)": -0.63, "CCSD(T)": -0.79}, "agreement": "They agree on its sign, and span 0.31 eV (33% of ωB97M-V's).", "of_which_eV": {"zero-point": -0.05, "spin–orbit": 0.06}, "dissociation_energy_of_WCl5⁻_into_these_in_ωB97M-V_eV": 2.64}, {"ion pair": "e⁻ + WCl5 → WCl4⁺ + Cl⁻ + e⁻", "eV": {"ωB97M-V": 7.31, "PBE0-D3(BJ)": 7.36, "r²SCAN-D4": 7.31, "B2GP-PLYP-D3(BJ)": 7.35, "CCSD(T)": 7.34}, "agreement": "They agree on its sign, and span 0.05 eV (1% of ωB97M-V's).", "of_which_eV": {"zero-point": -0.03, "spin–orbit": 0.07}}]}], "notes": ["In ωB97M-V the lowest dissociative ionisation here is e⁻ + WCl5 → WCl4⁺ + Cl + 2 e⁻, at 10.90 eV. It's the lowest in the other methods too.", "In ωB97M-V the lowest dissociative attachment here is e⁻ + WCl5 → WCl4 + Cl⁻, at -0.94 eV. It's the lowest in the other methods too."]}, "structures": [{"species": "WCl5", "spin": "doublet", "⟨S²⟩_in_ωB97M-V": 0.75, "in_ωB97X-D3(BJ)": {"parts": [{"part": "W", "count": 1, "Hirshfeld_charge_e": 0.51, "Hirshfeld_spin": 0.75}, {"part": "Cl", "count": 2, "distances_Å": {"W–Cl": 2.297}, "Hirshfeld_charge_e": -0.17, "Hirshfeld_spin": 0.08}, {"part": "Cl", "count": 2, "distances_Å": {"W–Cl": 2.236}, "Hirshfeld_charge_e": -0.07, "Hirshfeld_spin": 0.05}, {"part": "Cl", "count": 1, "distances_Å": {"W–Cl": 2.218}, "Hirshfeld_charge_e": -0.03, "Hirshfeld_spin": -0.01}], "angles_degrees": {"Cl–W–Cl": [89, 92, 117, 121, 122, 177]}, "zero_point_energy_eV": 0.182, "harmonic_wavenumbers_cm⁻¹": "49 56 135 141 170 177 185 354 383 412 432 441", "atoms_Å": "W 0.000 0.000 0.000; Cl 0.730 0.336 -2.152; Cl -2.109 0.144 -0.727; Cl -0.795 -0.220 2.143; Cl 1.061 -1.943 0.120; Cl 0.994 1.911 0.599"}}, {"species": "WCl5⁺", "spin": "singlet", "spins_relaxed": ["singlet", "triplet"], "starts_relaxed": {"by the learned potential": 23, "by DFT": 10}, "in_ωB97X-D3(BJ)": {"parts": [{"part": "W", "count": 1, "Hirshfeld_charge_e": 0.67}, {"part": "Cl", "count": 2, "distances_Å": {"W–Cl": 2.232}, "Hirshfeld_charge_e": 0.03}, {"part": "Cl", "count": 3, "distances_Å": {"W–Cl": 2.192}, "Hirshfeld_charge_e": 0.09}], "angles_degrees": {"Cl–W–Cl": [90, 120, 180]}, "zero_point_energy_eV": 0.204, "harmonic_wavenumbers_cm⁻¹": "59 59 153 153 191 220 220 385 439 467 467 474", "atoms_Å": "W 0.000 0.000 0.000; Cl 0.652 0.272 -2.117; Cl -2.091 -0.071 -0.656; Cl -0.656 -0.274 2.116; Cl 1.173 -1.849 0.123; Cl 0.920 1.918 0.531"}}, {"species": "WCl5⁻", "spin": "triplet", "⟨S²⟩_in_ωB97M-V": 2.01, "spins_relaxed": ["singlet", "triplet"], "electronic_energies_of_other_low_spins_over_this_one_eV": {"singlet": {"ωB97M-V": 0.34, "PBE0-D3(BJ)": 0.34, "r²SCAN-D4": 0.33, "B2GP-PLYP-D3(BJ)": 0.34, "note": "This is a mixture of spins (⟨S²⟩ is 1.00 in ωB97M-V), so the pure singlet's gap may differ much. It's probably about twice as large."}}, "starts_relaxed": {"by the learned potential": 38, "by DFT": 16}, "in_ωB97X-D3(BJ)": {"parts": [{"part": "W", "count": 1, "Hirshfeld_charge_e": 0.34, "Hirshfeld_spin": 1.57}, {"part": "Cl", "count": 2, "distances_Å": {"W–Cl": 2.391}, "Hirshfeld_charge_e": -0.36, "Hirshfeld_spin": 0.12}, {"part": "Cl", "count": 3, "distances_Å": {"W–Cl": 2.281}, "Hirshfeld_charge_e": -0.21, "Hirshfeld_spin": 0.06}], "angles_degrees": {"Cl–W–Cl": [90, 120, 180]}, "zero_point_energy_eV": 0.165, "harmonic_wavenumbers_cm⁻¹": "77 78 138 139 140 144 145 309 315 384 393 393", "atoms_Å": "W 0.000 0.000 0.000; Cl 0.790 0.269 -2.240; Cl -2.150 0.046 -0.761; Cl -0.794 -0.269 2.239; Cl 1.116 -1.984 0.151; Cl 1.034 1.941 0.606"}}], "notes_on_the_results": {"doubts": ["CCSD(T) is unsure, since its triples move it by 0.61 eV for e⁻ + WCl5 → WCl4⁻ + Cl."]}, "run_times": ["ωB97X-D3(BJ) relaxations of a neutral species, with its vibrations, and its single points in four functionals and with spin–orbit coupling, and its ions at that structure, its Hartree–Fock orbitals and its dipole in small fields, in PySCF, 2 runs (5 to 6 atoms): 1,146 to 1,777 s each on 8 vCPUs (AMD EPYC).", "CCSD(T) in a quadruple-zeta basis, in PySCF, 6 runs (6 atoms): 465 to 9,198 s each on 32 vCPUs (AMD EPYC, Intel Xeon).", "search over the ions' shapes, conformers and spins, with the learned potential OrbMol-v2, 2 runs (5 to 6 atoms): 22 to 30 s each on 4 vCPUs (AMD EPYC).", "ωB97X-D3(BJ) relaxations of a cation, with its vibrations, and its single points in four functionals and with spin–orbit coupling, in PySCF, 2 runs (5 to 6 atoms): 579 to 1,019 s each on 8 vCPUs (AMD EPYC).", "ωB97X-D3(BJ) relaxations of an anion, with its vibrations, and its single points in four functionals and with spin–orbit coupling, in PySCF, 2 runs (5 to 6 atoms): 1,627 to 2,728 s each on 8 vCPUs (AMD EPYC).", "CCSD(T) in a quadruple-zeta basis, in PySCF, 6 runs (5 atoms): 1,729 to 6,142 s each on 16 vCPUs (AMD EPYC, Intel Xeon).", "ωB97X-D3(BJ) relaxations of a neutral species, with its vibrations, and its single points in four functionals and with spin–orbit coupling, and its ions at that structure, its Hartree–Fock orbitals and its dipole in small fields, in PySCF (1 atoms): 20 s on 4 vCPUs (AMD EPYC).", "CCSD(T) in a quadruple-zeta basis, in PySCF, 3 runs (1 atoms): 6 to 10 s each on 4 vCPUs (AMD EPYC).", "ωB97X-D3(BJ) relaxations of a cation, with its vibrations, and its single points in four functionals and with spin–orbit coupling, in PySCF (1 atoms): 14 s on 4 vCPUs (AMD EPYC).", "ωB97X-D3(BJ) relaxations of an anion, with its vibrations, and its single points in four functionals and with spin–orbit coupling, in PySCF (1 atoms): 13 s on 4 vCPUs (AMD EPYC)."]}